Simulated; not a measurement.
{"material": "amorphous SiO₂/largely crystalline HfO₂ with an oxide layer of 75% Tb and 25% Mg", "family": "dipole layers between amorphous silica and largely crystalline hafnia", "design": {"dopant": "Tb", "codopant": "Mg", "share": 25}, "added_cations_1e14_per_cm2": {"Mg": 1.81, "Tb": 5.44}, "method": "Learned potentials made this structure. NEP89 quenched the two films, and PET-MAD relaxed them, and then, with every mass set to 25 u, melted the middle of the stack at 5000 K, held it at 3200 K for 4.5 ps, cooled it to 1400 K in 9 ps and then to 100 K, and relaxed it. r²SCAN in our DFT code at 500 eV (PAW, Γ point, dipole correction) then relaxed it for up to 12 steps, towards 0.12 eV/Å. Atoms tagged 0 stayed where the potentials put them, and those tagged 2 moved as one body. The undoped stacks' and crystalline oxides' values were calculated beforehand in our DFT code, with the same PAW files. A threshold shift is the vacuum step of a blank, which is the same stack with a layer of HfO₂, less this stack's. The learned potential is poor for open 4f shells, so it melted Y in place of Tb, and only the DFT relaxation tells the two apart. There Tb is trivalent, with its 4f electrons held in the core, so their levels are left out of the gap.", "check_against_measurements": "This method missed its check: for six elements, differences between mean shifts were 0.32 V off, where 0.25 was allowed and predicting no change gives 0.44. That supports a large change's direction, and not its size. The other quantities are unchecked. No measured shift was compared for Tb.", "limits": "There is no silicon channel, gate metal or fixed charge, and the layer was put at the interface by hand. The potentials have no explicit long-range electrostatics. PET-MAD's energies favour large dipoles more than r²SCAN's do, so it probably exaggerates differences between layers. The slab's free faces can set its gap. The melt's height is fixed by an assumed volume for each oxide, which the added thickness mostly repeats.", "note": "This is one small glass. Its step scatters from glass to glass by 0.6 to 1.2 V, depending on the layer, so only the mean of many is a prediction. A state's shares are as our DFT code divides it among the atoms, and another division would give other shares.", "caution": "Some of these results are doubtful; see the notes after them.", "zero_of_the_shifts": "The blank only adds HfO₂ to HfO₂, which should shift nothing, yet its vacuum step lies 0.26 ± 0.05 V from that of the stack with no layer, for an unknown cause. So the zero of these shifts is unsure by about that much, and those from the blank were mostly more negative than the measured ones.", "threshold_shift_of_all_cells_V": {"mean": -0.389, "standard_error": 0.071, "cells": 128, "mean_from_the_stack_with_no_layer": -0.124}, "r2SCAN": {"vacuum_step_hafnia_less_silica_eV": -1.631, "slab_gap_eV": 3.84, "highest_filled_state_shares": {"O": 0.94, "Si": 0.04, "Hf": 0.0, "Mg": 0.03, "Tb": 0.0}, "lowest_empty_state_shares": {"O": 0.4, "Si": 0.0, "Hf": 0.6, "Mg": 0.0, "Tb": 0.0}, "threshold_shift_V": 0.214, "largest_force_left_eV_per_angstrom": 0.484, "dopants": {"Mg": {"effective_coordination_number": 4.62, "oxygen_bond_angstrom": 2.008, "share_of_its_oxygens_on_Si": 0.8, "share_of_its_oxygens_on_Hf": 0.2}, "Tb": {"effective_coordination_number": 5.52, "oxygen_bond_angstrom": 2.296, "share_of_its_oxygens_on_Si": 0.52, "share_of_its_oxygens_on_Hf": 0.52}}, "Si_O_Si_bridges": 41, "oxygens_on_one_Si": 15, "O_O_bonds": 0}, "structure_from_the_learned_potentials": {"cell_angstrom": [10.5, 10.5, 29.0], "elements": "O O O O O O Si O O O O O Si Si O O Si O O Si O O Si Si O O O Si O Si Si O O O O O Si O O O Si O O Si Si Si O Si Si Si Si Si O O Si Si O O O O O Si O O Si O O O O O O O Hf O Hf Hf O Hf Hf Hf O Hf O O O O O O O Hf Hf O Hf Hf O O O O Hf O O O Hf O O O O Hf O O O O O Hf O O O Hf Hf Hf O Hf O O O Hf Hf O O O O O O O O O O Hf Hf O O O Hf O O Mg O Tb Tb O O O Mg Tb O O Tb O Tb Tb O O O", "tags": "1101110100001111010000111111010101100110101000101111100111111001100000012111212122221221212121112122112121121112211121111222212211221222212111221111111111111111111", "positions_angstrom": [[10.261, 2.467, 11.388], [0.888, 9.228, 14.343], [5.738, 10.232, 6.336], [4.98, 2.955, 15.87], [5.146, 10.499, 16.24], [3.863, 0.251, 10.905], [6.43, 6.566, 7.565], [5.945, 5.22, 11.613], [1.25, 0.537, 7.449], [0.655, 1.933, 5.329], [3.642, 8.702, 6.775], [6.142, 5.999, 9.086], [7.022, 4.713, 12.699], [5.967, 6.522, 10.608], [10.076, 1.203, 9.055], [6.269, 9.847, 11.876], [0.728, 7.141, 7.966], [2.223, 1.795, 9.508], [9.621, 7.134, 5.419], [8.644, 1.46, 8.304], [10.139, 5.967, 7.723], [3.02, 0.403, 5.656], [9.86, 3.89, 16.329], [0.792, 9.105, 12.714], [4.885, 7.568, 11.445], [7.94, 1.252, 11.892], [8.777, 5.096, 15.992], [4.95, 4.397, 15.049], [0.461, 9.756, 5.224], [6.185, 8.291, 12.254], [0.999, 1.764, 8.486], [1.975, 8.156, 11.981], [2.16, 6.698, 7.313], [2.48, 2.091, 12.198], [8.056, 3.76, 11.921], [4.944, 6.432, 6.85], [1.363, 0.512, 5.833], [8.077, 2.443, 9.541], [10.451, 6.259, 14.472], [7.773, 0.113, 8.078], [3.025, 0.34, 9.47], [8.379, 9.39, 5.907], [9.142, 2.566, 15.796], [7.14, 9.61, 6.964], [4.124, 10.233, 6.714], [3.674, 7.267, 7.485], [5.252, 1.673, 12.536], [10.28, 2.947, 6.314], [0.745, 7.133, 11.246], [8.862, 6.188, 14.731], [3.746, 1.011, 12.346], [8.627, 2.475, 11.096], [5.316, 5.567, 16.084], [0.056, 8.493, 7.37], [9.87, 8.713, 5.917], [6.6, 0.73, 12.619], [3.451, 0.052, 13.613], [2.135, 9.562, 9.531], [7.972, 5.78, 13.47], [3.403, 4.403, 14.51], [10.143, 8.116, 12.048], [9.252, 5.818, 6.367], [8.962, 2.128, 6.852], [7.2, 7.441, 11.243], [0.863, 1.727, 12.367], [9.746, 4.379, 5.723], [3.961, 7.389, 9.08], [6.796, 8.162, 7.628], [7.65, 5.815, 6.772], [4.055, 0.388, 8.207], [0.745, 3.134, 7.629], [0.972, 5.671, 11.837], [5.201, 6.645, 22.246], [8.646, 4.188, 20.029], [5.182, 0.293, 18.306], [8.561, 5.559, 18.536], [5.2, 2.761, 23.719], [6.919, 8.226, 19.643], [3.45, 4.057, 23.349], [1.678, 0.354, 18.48], [1.701, 2.762, 23.722], [6.952, 9.308, 23.347], [10.451, 0.278, 21.961], [6.95, 2.808, 21.765], [6.956, 6.833, 18.14], [5.203, 8.014, 23.717], [5.2, 10.454, 23.771], [3.308, 4.41, 17.748], [3.449, 2.807, 21.764], [1.904, 5.964, 18.019], [3.451, 9.308, 23.347], [8.744, 9.367, 19.764], [6.948, 4.058, 23.349], [10.374, 2.978, 19.671], [5.198, 9.428, 19.817], [1.544, 4.195, 19.521], [3.451, 0.28, 21.957], [6.997, 0.554, 14.191], [8.699, 6.644, 22.247], [10.454, 8.058, 21.761], [1.689, 1.679, 20.115], [8.613, 1.62, 20.03], [10.451, 9.305, 23.348], [3.367, 9.65, 18.011], [3.452, 5.53, 21.96], [1.726, 6.897, 19.921], [5.255, 1.625, 20.024], [1.7, 6.644, 22.245], [1.695, 9.418, 19.94], [0.604, 2.309, 13.866], [0.092, 9.464, 17.981], [8.701, 8.013, 23.718], [8.7, 10.454, 23.776], [6.904, 2.949, 19.626], [6.97, 1.574, 17.965], [0.92, 4.077, 15.922], [10.452, 2.805, 21.767], [8.733, 0.248, 18.287], [10.476, 8.197, 19.643], [3.322, 3.153, 19.624], [8.84, 10.417, 16.214], [5.202, 1.394, 22.247], [3.452, 8.057, 21.762], [1.7, 5.203, 23.772], [5.2, 5.204, 23.774], [5.272, 5.561, 18.156], [1.701, 1.394, 22.249], [8.702, 2.763, 23.722], [5.276, 6.9, 20.121], [5.09, 4.167, 19.686], [8.697, 5.203, 23.775], [6.949, 5.53, 21.959], [10.301, 6.748, 18.079], [6.954, 8.058, 21.762], [1.7, 8.012, 23.716], [6.953, 0.282, 21.959], [1.702, 10.453, 23.774], [3.488, 8.288, 19.673], [10.45, 4.058, 23.351], [0.659, 0.13, 12.196], [3.691, 6.899, 18.227], [8.687, 6.889, 20.116], [8.703, 1.395, 22.25], [10.448, 5.53, 21.961], [6.993, 4.272, 18.046], [10.396, 1.044, 15.357], [10.444, 1.512, 18.22], [6.957, 9.206, 15.57], [6.955, 2.064, 15.766], [6.18, 4.054, 13.967], [3.389, 1.738, 18.149], [9.909, 4.066, 17.932], [3.313, 8.399, 10.513], [2.808, 2.786, 16.216], [6.125, 8.156, 13.841], [1.756, 0.711, 16.272], [3.134, 9.643, 15.521], [1.907, 7.315, 16.5], [1.324, 4.693, 13.682], [0.008, 8.168, 16.097], [0.793, 7.192, 9.637], [6.925, 9.535, 17.981], [8.464, 7.584, 15.436]]}, "structure_after_r2SCAN": {"cell_angstrom": [10.5, 10.5, 29.0], "elements": "O O O O O O Si O O O O O Si Si O O Si O O Si O O Si Si O O O Si O Si Si O O O O O Si O O O Si O O Si Si Si O Si Si Si Si Si O O Si Si O O O O O Si O O Si O O O O O O O Hf O Hf Hf O Hf Hf Hf O Hf O O O O O O O Hf Hf O Hf Hf O O O O Hf O O O Hf O O O O Hf O O O O O Hf O O O Hf Hf Hf O Hf O O O Hf Hf O O O O O O O O O O Hf Hf O O O Hf O O Mg O Tb Tb O O O Mg Tb O O Tb O Tb Tb O O O", "tags": "1101110100001111010000111111010101100110101000101111100111111001100000012111212122221221212121112122112121121112211121111222212211221222212111221111111111111111111", "positions_angstrom": [[9.671, 2.654, 11.592], [-0.267, 9.26, 13.938], [5.738, 10.232, 6.336], [4.237, 2.723, 15.356], [4.334, 10.057, 15.903], [3.382, 0.072, 10.958], [6.43, 6.566, 7.565], [5.051, 5.325, 11.231], [1.25, 0.537, 7.449], [0.655, 1.933, 5.329], [3.642, 8.702, 6.775], [6.142, 5.999, 9.086], [6.145, 4.772, 12.262], [5.176, 6.709, 10.258], [10.068, 1.291, 9.105], [5.755, 9.872, 11.979], [0.728, 7.141, 7.966], [2.26, 1.773, 9.433], [9.621, 7.134, 5.419], [8.644, 1.46, 8.304], [10.139, 5.967, 7.723], [3.02, 0.403, 5.656], [9.212, 3.57, 15.873], [-0.059, 9.134, 12.359], [4.06, 7.626, 11.446], [7.344, 1.363, 11.825], [7.938, 4.607, 15.439], [4.144, 4.188, 14.596], [0.461, 9.756, 5.224], [5.352, 8.316, 12.173], [0.999, 1.764, 8.486], [1.267, 8.192, 11.948], [2.16, 6.698, 7.313], [1.897, 2.052, 11.936], [7.282, 3.878, 11.533], [4.944, 6.432, 6.85], [1.363, 0.512, 5.833], [7.896, 2.403, 9.434], [9.58, 6.025, 14.107], [7.773, 0.113, 8.078], [2.936, 0.266, 9.387], [8.379, 9.39, 5.907], [8.671, 2.187, 15.302], [7.14, 9.61, 6.964], [4.124, 10.233, 6.714], [3.674, 7.267, 7.485], [4.65, 1.705, 12.385], [10.28, 2.947, 6.314], [0.223, 7.094, 11.099], [7.992, 5.939, 14.387], [3.166, 1.016, 12.27], [8.077, 2.57, 11.037], [4.558, 5.308, 15.656], [0.056, 8.493, 7.37], [9.87, 8.713, 5.917], [6.02, 0.82, 12.596], [2.738, 0.25, 13.624], [2.032, 9.502, 9.187], [7.059, 5.821, 13.101], [2.614, 4.195, 14.069], [9.48, 8.085, 11.514], [9.252, 5.818, 6.367], [8.962, 2.128, 6.852], [6.344, 7.594, 11.068], [0.337, 1.657, 12.246], [9.746, 4.379, 5.723], [3.961, 7.389, 9.08], [6.796, 8.162, 7.628], [7.65, 5.815, 6.772], [4.055, 0.388, 8.207], [0.745, 3.134, 7.629], [0.355, 5.622, 11.588], [4.438, 6.156, 21.772], [7.847, 3.742, 19.558], [4.418, -0.145, 17.911], [7.794, 5.146, 18.078], [4.437, 2.272, 23.245], [6.165, 7.794, 19.191], [2.687, 3.568, 22.875], [0.952, -0.114, 18.067], [0.938, 2.272, 23.248], [6.189, 8.819, 22.873], [9.688, -0.211, 21.487], [6.187, 2.318, 21.291], [6.194, 6.387, 17.732], [4.44, 7.524, 23.243], [4.437, 9.964, 23.297], [2.586, 3.966, 17.267], [2.685, 2.317, 21.29], [1.151, 5.515, 17.364], [2.688, 8.818, 22.873], [7.996, 8.881, 19.349], [6.185, 3.568, 22.875], [9.617, 2.544, 19.201], [4.441, 8.948, 19.387], [0.751, 3.74, 18.97], [2.688, -0.21, 21.483], [6.376, 0.747, 14.176], [7.935, 6.154, 21.773], [9.691, 7.569, 21.287], [0.962, 1.25, 19.655], [7.86, 1.162, 19.585], [9.688, 8.816, 22.874], [2.628, 9.182, 17.62], [2.689, 5.041, 21.486], [0.972, 6.413, 19.408], [4.523, 1.159, 19.572], [0.937, 6.154, 21.771], [0.962, 8.948, 19.551], [0.299, 1.992, 13.842], [-0.627, 9.014, 17.653], [7.938, 7.523, 23.244], [7.937, 9.965, 23.302], [6.141, 2.509, 19.165], [6.261, 1.182, 17.496], [0.269, 4.002, 15.681], [9.688, 2.316, 21.293], [8.032, -0.197, 17.916], [9.756, 7.692, 19.198], [2.538, 2.725, 19.095], [8.317, 9.938, 15.899], [4.439, 0.905, 21.772], [2.689, 7.567, 21.288], [0.937, 4.714, 23.298], [4.437, 4.714, 23.3], [4.466, 5.15, 17.726], [0.937, 0.904, 21.775], [7.939, 2.273, 23.248], [4.478, 6.416, 19.64], [4.346, 3.692, 19.207], [7.934, 4.714, 23.301], [6.186, 5.04, 21.485], [9.545, 6.277, 17.565], [6.191, 7.569, 21.287], [0.937, 7.522, 23.242], [6.19, -0.208, 21.485], [0.938, 9.964, 23.3], [2.715, 7.798, 19.21], [9.686, 3.568, 22.877], [-0.006, 0.139, 11.794], [2.905, 6.47, 17.699], [7.962, 6.417, 19.661], [7.939, 0.906, 21.776], [9.685, 5.04, 21.487], [6.222, 3.814, 17.505], [9.744, 0.529, 15.001], [9.725, 1.079, 17.79], [6.306, 9.183, 15.245], [6.388, 2.443, 15.643], [5.364, 4.012, 13.497], [2.659, 1.298, 17.656], [9.038, 3.587, 17.465], [2.623, 8.245, 10.398], [2.117, 2.152, 15.519], [5.128, 8.109, 13.751], [1.034, 0.102, 15.936], [2.543, 9.106, 15.179], [1.171, 6.981, 15.924], [0.58, 4.508, 13.378], [-0.803, 7.902, 15.682], [0.852, 7.198, 9.61], [6.2, 9.164, 17.591], [7.616, 7.258, 15.216]]}, "notes_on_the_results": {"known_limit": "Where our DFT code holds a lanthanide's 4f shell in the core, it uses pslibrary's PAW files with an added f projector. That projector was set by agreement with VASP, so a repeat in VASP isn't wholly independent. "}, "run_times": ["melt and quench of 2 cells with the learned potential PET-MAD, 64 runs (163 atoms): 2,876 to 5,284 s each on 4 vCPUs (AMD EPYC, Intel Xeon).", "r²SCAN relaxation in our DFT code, 128 runs (163 atoms): 132 to 1,214 s each on 16 vCPUs (AMD EPYC, Intel Xeon).", "HSE06 single point in our DFT code, 4 runs (163 atoms): 536 to 1,090 s each on 16 vCPUs (AMD EPYC, Intel Xeon)."]}